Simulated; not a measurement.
{"formula": "Y4SeS5", "space_group": "Immm", "property": "orbital make-up of the electronic states", "method": {"name": "r²SCAN+rVV10, with Löwdin's projections of the states", "program": "our DFT code", "known_error": "In our tests on 61 crystals, our DFT code and VASP agreed within 0.05 eV on a centre and 1 point on a share nine times in ten, but another choice of orbitals often changes a share by 10 to 60% of itself, and typically moves a centre by 0.1 eV, or by 0.3 for an early metal's d and 0.7 for a metal's p."}, "notes": ["Our DFT code projects the states on free atoms' orbitals, made orthogonal by Löwdin's method, and our own script averages over energy, so counts and shares are approximate.", "A shell's centre is the mean energy of the middle 80% of its filled states, over all its element's atoms, and its marks are the means around their 10% and 90% points. Its count includes its share of the bonds, so a formally empty shell has one too.", "Energies are from the valence-band top, and states are counted down to −17 eV. A shell may have gaps between its marks, so its centre is a mean and needn't be a level. Weight in a distant band can pull a mark far out, and the centre too.", "The shares of the highest filled and the lowest empty state are means over any states that are degenerate with them. Those within 0.3 eV can differ, since a flatter band nearby can outweigh that state.", "The rest of the states lies in shells that aren't named, such as most elements' outer s, or in no orbital, as between the atoms. Most metals' empty p shells aren't projected on, so their neighbours' counts and shares take in part of that weight.", "The d shell of Y is wide enough to take in part of the neighbours' states, so its weight in the filled states can be too high.", "These states are calculated without spin–orbit coupling, which would split Se 4p."], "caution": "The crystal's structure or ground state is in some doubt; see the notes after the results.", "structure": {"cell": {"a": 4.047, "b": 7.531, "c": 16.096}, "sites": [["Y", "4g", 0, 0.2385, 0], ["Y", "4i", 0, 0, 0.2893], ["Se", "2c", 0.5, 0.5, 0], ["S", "2b", 0, 0.5, 0.5], ["S", "8l", 0, 0.2632, 0.1659]], "relaxed_in": "r²SCAN+rVV10", "starting_structure": "a calculated one from the Alexandria database"}, "values": {"filled_shells": {"Y 4d": {"electrons_per_atom": 1.7, "centre_eV": null, "lower_mark_eV": null, "upper_mark_eV": -1.0}, "Se 4p": {"electrons_per_atom": 4.7, "centre_eV": -2.59, "lower_mark_eV": -3.8, "upper_mark_eV": -1.0}, "S 3p": {"electrons_per_atom": 4.8, "centre_eV": -1.83, "lower_mark_eV": -3.3, "upper_mark_eV": -0.6}}, "shares_within_0.3_eV_of_the_valence_band_top_percent": {"S 3p": 78, "Se 4p": 14, "Y 4d": 6, "the rest": 2}, "shares_within_0.3_eV_of_the_conduction_band_bottom_percent": {"Y 4d": 91, "Se 4p": 2, "S 3p": 2, "the rest": 4}, "shares_of_the_highest_filled_state_percent": {"S 3p": 71, "Se 4p": 23, "Y 4d": 5, "the rest": 1}, "shares_of_the_lowest_empty_state_percent": {"Y 4d": 96, "the rest": 4}}, "ground_state": {"method": "r²SCAN+rVV10", "program": "our DFT code", "energy_above_hull_meV_per_atom": 64, "magnetic_order": "none"}, "notes_on_the_results": {"notes": ["Part of Y 4d lies far down, among the s bands, which pull its lower mark down to −11.4 eV, and can pull its centre too, which comes out at −3.26 eV, so neither is given as a value.", "The remaining notes are on the crystal's structure and ground state.", "The crystal's relaxation moved far from the starting structure.", "The crystal's relaxation began in space group C2/m with 10 atoms in the primitive cell, and ended within 0.03 Å of the higher symmetry of space group Immm.", "At its size, the gap in r²SCAN+rVV10 is typically 20 to 40% too narrow, by our tests, and can be under half the real one."]}, "run_times": {"this_property": ["Our DFT code, r²SCAN+rVV10 single point with density of states (10 atoms, 320 k-points, 1,568-point k-mesh for the density of states): 42 s on 16 vCPUs (AMD EPYC)."]}}